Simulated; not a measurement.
{"formula": "Mg7TiH16", "space_group": "Fm-3m", "property": "magnetic ground state among collinear orders", "method": {"name": "r²SCAN", "program": "dft", "known_error": "On metals with no moment on V to Ni or in an f shell in our tests, it told rightly whether a magnet has a net moment or is an antiferromagnet in 4 of 7, gave moments to 7 of 18 that have no magnetic order, and made weak magnets' moments several times too large. Its competing phases and elements may have used one too. Put on one zero, their energies agreed within 0.13 meV per atom in nine of ten, but about one magnetic run in fifty ended in another state."}, "notes": ["The moments are spins alone, and a site's is that within a sphere whose radius is about 0.4 of its atom's shortest bond.", "r²SCAN can give a metal moments that are too large, or that the real one lacks, and can choose the wrong order."], "caution": "Some of these results are doubtful; see the notes after them.", "structure": {"cell": {"a": 9.353}, "sites": [["Mg", "4a", 0, 0, 0], ["Mg", "24d", 0, 0.25, 0.25], ["Ti", "4b", 0.5, 0.5, 0.5], ["H", "32f", 0.1267, 0.1267, 0.1267], ["H", "32f", 0.3793, 0.3793, 0.3793]], "relaxed_in": "r²SCAN", "starting_structure": "a calculated one from the Materials Project"}, "values": {"magnetic_order": "antiferromagnetic", "kind_of_order_is_decided_in_this_method": true, "net_moment_μB_per_formula_unit": 0.0, "site_moments_μB": {"Ti": [0.82, -0.82]}, "list_of_orders": [{"order": "the ground state's order (spins opposed in 2/3 of the Ti–Ti pairs at 6.61 Å)", "energy_meV_per_magnetic_atom": -6.0}, {"order": "parallel spins", "energy_meV_per_magnetic_atom": 0}, {"order": "spins opposed in half of the Ti–Ti pairs at 6.61 Å", "energy_meV_per_magnetic_atom": 6.9}, {"order": "no moments", "energy_meV_per_magnetic_atom": 462}]}, "ground_state": {"method": "r²SCAN", "program": "dft", "energy_above_hull_meV_per_atom": 82}, "notes_on_the_results": {"notes": ["By their coarse meshes of k-points, the list's energies can be several meV off.", "Spins are opposed in 2/3 of the Ti–Ti pairs at 6.61 Å and in none at 9.35 Å. The spins form alternating (100) layers, 4.7 Å apart. With its spins parallel, the net moment is 1.85 μB per formula unit, which counts the spin outside the spheres too.", "This is the lowest state found from four collinear starts. The list's distances and energies, per Ti, are from rougher runs with fewer k-points, on the structure relaxed from parallel spins. With the two compared states relaxed and with the full k-points, this state lies 11.0 meV per Ti below parallel spins."]}}